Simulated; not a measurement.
{"formula": "Mg4CdS5", "space_group": "I-4m2", "property": "point defect", "of": {"defect": "Cd on Mg's site", "site": ["Mg", "4e", 0, 0, 0.2009]}, "method": {"name": "HSE06 supercell at one k-point, with the atoms held where r²SCAN left them after a search in PBEsol, and corrected for its size", "program": "VASP 6.6.1, with our DFT code for the band gap and the permittivities, and pydefect 0.10.1 for the correction", "known_error": "This sort of defect wasn't checked systematically, but donors' levels deeper than 0.1 eV were 0.3 eV from measured ones on average, and anion vacancies' 0.5 eV; it binds localised holes less deeply than our study in r²SCAN, by up to 2 eV in the widest gaps."}, "notes": ["An electron that might trap itself beside it wasn't sought. Only the nearest neighbours are listed, so longer bonds may be left out.", "The remaining notes are on the crystal's structure and ground state.", "The gap in r²SCAN is typically 20 to 30% too narrow, by our tests."], "caution": "Some of these results are doubtful; see the notes after them.", "structure": {"cell": {"a": 4.037, "c": 28.479}, "sites": [["Mg", "4e", 0, 0, 0.2009], ["Mg", "4e", 0, 0, 0.3974], ["Cd", "2a", 0, 0, 0], ["S", "2c", 0, 0.5, 0.25], ["S", "4f", 0, 0.5, 0.054], ["S", "4f", 0, 0.5, 0.6518]], "relaxed_in": "r²SCAN", "starting_structure": "a calculated one, made by putting other elements into a structure from the Materials Project or the Crystallography Open Database and relaxing it with the learned potential PET-OMat"}, "values": {"host_band_gap_eV": 3.74, "stable_charges": [0], "transition_levels": []}, "ground_state": {"method": "r²SCAN", "program": "our DFT code", "energy_above_hull_meV_per_atom": 27, "magnetic_order": "none"}, "notes_on_the_results": {"notes": ["Charges from +2 to −2 were calculated, in a supercell of 90 atoms whose images lie 12.1 Å apart. There, at one mean-value k-point, away from Γ, VASP relaxed 17 defect structures with PBEsol, and then, with r²SCAN, the best at each charge that the defect held. A relaxation stops, often at its first step in the second functional, once it is predicted to gain under 4 meV more in the first or 8 meV in the second, and that gain is counted. One that runs out of steps may have up to 50 meV left. The size correction (after Kumagai and Oba) uses a static permittivity of 6.7 to 6.8 by axis. Of two sites it is on the one that is lowest at a charge of 0, by 0.01 eV in PBEsol. Its other charges were started only there, and on another site its levels may differ.", "VASP then ran HSE06 on three of the defect's structures and on the perfect cell, with the atoms held. Those are the states that were stable in r²SCAN or might become so, and the hybrid hasn't tested any other charge. The valence-band top is the perfect cell's highest level, moved by r²SCAN's step from its k-point to the true top, and the gap of 3.7 eV is HSE06's by our DFT code.", "The defect is neutral at every Fermi level, with no level found in the gap. No positive state was found to be stable in the gap (though the crossing (+2/0) lies only 0.11 eV inside the valence band). No negative state was found to be stable in the gap.", "Counting from the valence-band top, the study from r²SCAN's energies, in the same gap, has (+1/0) at 0.02 eV. That study's energy at a charge of +1 isn't plain r²SCAN's, whose self-interaction tends to spread a carrier. The trapped hole's energy is taken from its orbital, as calculated in the same structure without that carrier.", "At a charge of 0, it has 4 S at 2.56 Å, where Mg had 4 S at 2.46 Å.", "HSE06 often makes so wide a gap too narrow, by a few tenths of an eV or, in the widest, by over 2 eV, so levels may lie further from one edge or both than is given, and one just inside the true gap may be missed.", "The remaining notes are on the crystal's structure and ground state.", "Another structure of this formula, one from Alexandria in space group P3m1, lies 6 meV per atom below the crystal."]}, "run_times": {"this_property": ["Our DFT code, r²SCAN single point (10 atoms, 49 k-points): 7 s on 4 vCPUs (AMD EPYC).", "Our DFT code, HSE06 single point (10 atoms, 25 k-points): 17 s on 16 vCPUs (AMD EPYC).", "Our DFT code, r²SCAN single point with band energies (10 atoms, 81 k-points, bands at 4 k-points): 8 s on 4 vCPUs (AMD EPYC).", "Our DFT code, r²SCAN DFPT Γ-point phonons, permittivity and Born charges with their ground state (10 atoms, 49 k-points, further k-points of its own for the field's response): 24 s on 16 vCPUs (AMD EPYC).", "pydefect, finite-size charge corrections, 17 runs: 2 to 6 s each on 4 vCPUs (AMD EPYC), summing to 52 s.", "Its runs, timed or not, include those on the perfect crystal, and the semilocal search for the defect's structures."]}}